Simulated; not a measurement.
{"formula": "TlIn5S7", "space_group": "P2_1/m", "property": "Bader charges", "method": {"name": "r²SCAN, with Bader's analysis of the density", "program": "our DFT code", "known_error": "In our tests on over 100 crystals, our DFT code's and VASP's mean charges of an element differed by 0.01 e in the median, and by about 0.3 e at most, in perchlorates, where our DFT code's match a calculation with all the electrons."}, "notes": ["Sites are numbered by element in the order of the structure's list, and are given only where an element's atoms differ by 0.05 e or more.", "A Bader charge is not an oxidation state: in a salt it's usually smaller, and in an alloy it also counts how the atoms share the space.", "Our own script averages the atoms' charges, and gives any maximum of the density on a bond between two like atoms of a non-metal or metalloid to those atoms.", "The values leave out spin–orbit coupling."], "caution": "The crystal's structure or ground state is in some doubt; see the notes after the results.", "structure": {"cell": {"a": 9.16, "b": 3.91, "c": 17.581, "beta": 102.28}, "sites": [["Tl", "2e", 0.0254, 0.25, 0.2244], ["In", "2e", 0.1719, 0.25, 0.0322], ["In", "2e", 0.433, 0.25, 0.3804], ["In", "2e", 0.4742, 0.25, 0.8984], ["In", "2e", 0.6806, 0.25, 0.3123], ["In", "2e", 0.8551, 0.25, 0.5454], ["S", "2e", 0.2642, 0.25, 0.7704], ["S", "2e", 0.335, 0.25, 0.5052], ["S", "2e", 0.386, 0.25, 0.1496], ["S", "2e", 0.6695, 0.25, 0.0332], ["S", "2e", 0.7444, 0.25, 0.6707], ["S", "2e", 0.9421, 0.25, 0.4108], ["S", "2e", 0.9639, 0.25, 0.9122]], "relaxed_in": "r²SCAN", "starting_structure": "a measured one from the Crystallography Open Database"}, "values": {"mean_charges_e": {"Tl": 0.66, "In": 1.26, "S": -0.99}, "charges_of_unlike_sites_e": {"In1": 1.42, "In2": 1.03, "In3": 1.44, "In4": 0.95, "In5": 1.44, "S1": -0.96, "S2": -1.01, "S3": -0.94, "S4": -1.06, "S5": -0.99, "S6": -1.01, "S7": -0.97}, "mean_basin_volumes_Å3": {"Tl": 28.2, "In": 17.6, "S": 27.3}}, "ground_state": {"method": "r²SCAN", "program": "our DFT code", "energy_above_hull_meV_per_atom": 0, "magnetic_order": "none"}, "notes_on_the_results": {"notes": ["The remaining notes are on the crystal's structure and ground state.", "Without spin–orbit coupling, a narrow gap in r²SCAN of a compound of Sb, Te, Hg or Tl can be too wide as well as too narrow."]}, "run_times": {"this_property": ["Our DFT code, r²SCAN single point with Bader charges (26 atoms, 72 k-points): 19 s on 16 vCPUs (AMD EPYC)."]}}